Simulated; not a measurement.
{"molecule": "Sn(OtBu)2", "what": "The cross section and rate for the ionisation of bis(tert-butoxo)tin by electrons, with its polarisability, in the gas", "formula": "C8H18O2Sn", "ligands": {"OtBu": "tert-butoxo"}, "about": "Each species is calculated as one molecule in vacuum, in its lowest form found. Molecules are chosen to fill series, and some have never been made.", "series": ["The ions of M(OtBu)2, in the gas", "The ions of SnX2, in the gas", "The ions of Sn(OtBu)ₙ, in the gas"], "method": {"structure": "The lowest form found of the neutral, a singlet, from starts that the learned potential OrbMol-v2 proposed. It was relaxed in ωB97X-D3(BJ), in PySCF.", "cross_section": "The binary-encounter-Bethe (BEB) model of Kim and Rudd (Phys. Rev. A 50, 3954), a formula with no fitted constant, on the binding and kinetic energies of Hartree–Fock orbitals from PySCF 2.15.1. Those are in def2-TZVP. The level with the largest share (85%) of the orbital that ωB97X-D3(BJ)'s ion lacks is moved to ωB97M-V's vertical ionisation energy, as is any that lies above that, and the others keep Hartree–Fock's energies, which are often too deep. The rates depend strongly on those levels, so they're rougher than the peak. It's the total over all the ions that a collision gives, but leaves out excitation followed by autoionisation. Orbitals of like energies are listed together. Atoms beyond Ne have that basis uncontracted, and SBKJC core potentials, after Huo and Kim (Chem. Phys. Lett. 319, 576). Ionisation from those cores is left out.", "on_G₀W₀'s_levels": "The same sum, on ωB97X-D3(BJ)'s orbitals in that basis, with their binding energies from PySCF's G₀W₀ (density-fitted, by analytic continuation), and with no level moved. Each estimates a band of the photoelectron spectrum, without spin–orbit coupling, though beyond about 20 eV a real band often breaks up into satellites. Levels that DFT puts deeper than 40 eV only keep DFT's energies, and are marked so. A level's make-up is Löwdin's, in the free atoms' orbitals.", "dipole_and_polarisability": "ωB97M-V without its VV10 term, in PySCF, with all electrons in x2c-TZVPPall and diffuse functions. The polarisability is the electronic part alone, from the dipole in small static fields."}, "checks_against_measurements": ["On 13 measured peak cross sections of main-group molecules (etchants, CO2 and halides of Si, Ga, Ge and Sn), BEB on Hartree–Fock's levels is off by a mean of 1.54 Å² (20.6%), and it misses the limits that were set beforehand (20% in values, 50% in their differences, and 85% of those with the right sign). Its mean signed error is -9.8%, and its largest is 3.71 Å². Its differences between related molecules are 38% off, and 10 of the 11 that are clearly not zero have the right sign. On those 13, BEB on G₀W₀'s levels is off by 22.7%, and misses the limits too. On 7 more (alcohols, oxides of nitrogen and C2H2), which are too few to judge, the two are off by 12.5% and 20.6%, or 16.1% and 19.5% with a rough value for SiMe4.", "The rates, and the cross sections away from the peak, aren't checked.", "On 240 measured photoelectron bands up to 20 eV, of 50 small closed-shell molecules with no metal (matched in order), G₀W₀ is off by a mean of 0.24 eV (1.6%) and at most 1.0 eV, which passes the limit of 3% that was set beforehand. On 58 measured first bands of closed shells, many with heavy atoms, G₀W₀ is off by a mean of 0.15 eV (1.3%) and at most 0.5 eV, which passes the limit of 3% that was set beforehand. Radicals' aren't checked.", "On 16 measured polarisabilities (of hydrides, halides, three metallocenes and OsO4), ωB97M-V is off by a mean of 0.31 Å³ (3.6%), which passes the limit of 6% that was set beforehand, as do its trends. It had no case like this one, so this counts as unchecked."], "vertical_ionisation_energy_eV": {"ωB97M-V": 8.85, "PBE0-D3(BJ)": 8.52, "r²SCAN-D4": 8.31, "B2GP-PLYP-D3(BJ)": 8.88}, "Hartree–Fock_orbitals_[binding_eV,kinetic_eV,electrons]": [[9.5, 28.8, 2, "moved to the ionisation energy"], [11.0, 52.2, 2], [11.4, 48.8, 4], [12.1, 40.7, 2], [13.1, 37.1, 4], [13.5, 32.1, 4], [13.7, 39.0, 4], [14.0, 28.4, 2], [14.5, 29.6, 4], [14.8, 29.1, 2], [15.1, 29.4, 2], [15.4, 27.6, 2], [16.3, 30.4, 4], [16.8, 30.9, 6], [17.6, 33.6, 2], [20.1, 41.9, 2], [20.7, 39.6, 2], [25.1, 34.8, 6], [25.6, 34.7, 2], [28.4, 41.2, 4], [35.4, 66.5, 4], [305.4, 435.9, 16], [558.3, 794.5, 4]], "BEB_cross_section_Å²": {"10 eV": 0.219, "12 eV": 0.773, "15 eV": 2.86, "20 eV": 8.79, "30 eV": 17.8, "50 eV": 25.6, "70 eV": 27.4, "100 eV": 26.9, "200 eV": 21.5, "500 eV": 12.7, "1000 eV": 7.7}, "its_peak": {"eV": 77, "Å²": 27.5}, "BEB_rate_coefficient_for_Maxwellian_electrons_m³_per_s": {"kT = 2 eV": {"value": 5.3e-16, "with_the_methods'_highest_and_lowest_ionisation_energies": [5.2e-16, 6.4e-16]}, "kT = 3 eV": {"value": 4.5e-15, "with_the_methods'_highest_and_lowest_ionisation_energies": [4.4e-15, 5e-15]}, "kT = 5 eV": {"value": 3.1e-14, "with_the_methods'_highest_and_lowest_ionisation_energies": [3.1e-14, 3.3e-14]}, "kT = 10 eV": {"value": 1.8e-13, "with_the_methods'_highest_and_lowest_ionisation_energies": [1.8e-13, 1.8e-13]}}, "on_G₀W₀'s_levels": {"G₀W₀_levels_[binding_eV,kinetic_eV,electrons,make-up]": [[9.1, 38.8, 2, "38% O 2p, 25% Sn 5s"], [9.5, 56.9, 2, "69% O 2p, 23% C 2p"], [10.0, 55.2, 2, "60% O 2p, 27% C 2p"], [10.1, 49.1, 2, "53% O 2p, 27% C 2p"], [11.1, 39.2, 2, "33% C 2p, 25% O 2p"], [12.1, 36.8, 4, "55% C 2p, 27% H 1s"], [12.4, 34.7, 2, "58% C 2p, 30% H 1s"], [12.5, 38.5, 2, "50% C 2p, 26% H 1s"], [12.8, 29.9, 2, "55% C 2p, 40% H 1s"], [12.9, 39.7, 2, "43% C 2p, 26% O 2p"], [13.2, 29.1, 2, "57% C 2p, 41% H 1s"], [13.6, 29.3, 4, "56% C 2p, 32% H 1s"], [13.9, 29.1, 4, "55% C 2p, 32% H 1s"], [14.4, 27.7, 2, "51% C 2p, 28% H 1s"], [15.0, 29.7, 4, "62% C 2p, 23% H 1s"], [15.5, 30.6, 6, "59% C 2p, 22% H 1s"], [16.1, 33.4, 2, "47% C 2p"], [17.9, 43.6, 2, "26% C 2p, 23% C 2s"], [18.5, 39.6, 2, "29% O 2p, 20% C 2s"], [22.1, 35.6, 6, "47% C 2s, 32% H 1s"], [22.5, 35.4, 2, "47% C 2s, 32% H 1s"], [24.5, 43.1, 4, "50% C 2s"], [29.6, 65.7, 4, "60% O 2s"], [279.5, 435.5, 16, "99% C 1s", "DFT's"], [522.0, 793.8, 4, "100% O 1s", "DFT's"]], "BEB_cross_section_Å²": {"10 eV": 0.191, "12 eV": 1.17, "15 eV": 4.32, "20 eV": 11.5, "30 eV": 21.6, "50 eV": 29.8, "70 eV": 31.5, "100 eV": 30.6, "200 eV": 24.2, "500 eV": 14.1, "1000 eV": 8.55}, "its_peak": {"eV": 74, "Å²": 31.5}, "BEB_rate_coefficient_for_Maxwellian_electrons_m³_per_s": {"kT = 2 eV": 7.4e-16, "kT = 3 eV": 6.1e-15, "kT = 5 eV": 4.1e-14, "kT = 10 eV": 2.2e-13}, "agreement": "Its first level, at 9.05 eV, is 2% above ωB97M-V's vertical ionisation energy. Its peak is 15% above that on Hartree–Fock's levels, and its rate at kT = 3 eV is 38% above theirs."}, "in_ωB97M-V": {"dipole_moment_D": 2.04, "mean_polarisability_Å³": 22.3}, "atoms_in_ωB97X-D3(BJ)_Å": "Sn 0.000 0.000 0.000; C 2.093 2.930 -1.829; C 0.810 2.817 -0.998; C -0.220 3.849 -1.466; C 1.125 3.025 0.488; O 0.255 1.529 -1.238; H 2.552 3.927 -1.726; H 2.825 2.174 -1.503; H 1.868 2.754 -2.892; H -0.465 3.680 -2.526; H 0.160 4.877 -1.352; H -1.148 3.753 -0.880; H 0.213 2.920 1.100; H 1.538 4.030 0.667; H 1.867 2.290 0.841; C -1.697 -2.511 -3.078; C -1.098 -1.154 -2.699; C -2.118 -0.036 -2.937; C 0.185 -0.896 -3.497; O -0.786 -1.229 -1.305; H -2.601 -2.707 -2.481; H -1.967 -2.540 -4.146; H -0.971 -3.315 -2.877; H -2.415 0.005 -3.997; H -3.021 -0.217 -2.333; H -1.688 0.937 -2.655; H 0.617 0.076 -3.216; H 0.921 -1.689 -3.291; H -0.021 -0.889 -4.580", "run_times": ["ωB97X-D3(BJ) relaxations of a neutral species, with its vibrations, and its single points in four functionals and with spin–orbit coupling, and its ions at that structure, its Hartree–Fock orbitals and its dipole in small fields, in PySCF (29 atoms): 1,517 s on 16 vCPUs (AMD EPYC).", "ωB97X-D3(BJ) single points of a neutral and its cation, with the neutral's Hartree–Fock orbitals and G0W0 levels, in PySCF (29 atoms): 286 s on 16 vCPUs (Intel Xeon)."]}